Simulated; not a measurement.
{"formula": "Sm2CoScO6", "space_group": "P2_1/c", "property": "point defect", "of": {"defect": "Mg on Sc's site"}, "method": {"name": "HSE06 supercell at one k-point, with the atoms held where r²SCAN left them after a search in PBEsol, and corrected for its size", "program": "VASP 6.6.1, with our DFT code for the band gap and the permittivities, and pydefect 0.10.1 for the correction", "known_error": "Only two deep acceptors' levels were checked, which were 0.06 and 0.13 eV deeper than measured; it binds localised holes less deeply than our study in r²SCAN, by up to 2 eV in the widest gaps."}, "notes": ["Charges from +1 to −1 were calculated, in a supercell of 80 atoms whose images lie 10.8 Å apart. There, at one mean-value k-point, away from Γ, VASP relaxed eight defect structures with PBEsol, and then, with r²SCAN, the best at each charge that the defect held. A relaxation stops, often at its first step in the second functional, once it is predicted to gain under 4 meV more in the first or 8 meV in the second, and that gain is counted. One that runs out of steps may have up to 50 meV left. The size correction (after Kumagai and Oba) uses a static permittivity of 17.7 to 19.8 by axis.", "Only the nearest neighbours are listed, so longer bonds may be left out. The host's Co may turn high-spin beside a defect, which wasn't sought, so lower states may have been missed.", "HSE06 may make the gap of a non-magnetic compound of Co far too wide, as it does pyrite's by over 1 eV, so levels may lie nearer one edge or both than is given.", "The remaining notes are on the crystal's structure and ground state.", "Sm is calculated as trivalent, with its 4f electrons held in the core, so their moment and levels are left out. Its PAW file is pslibrary's, regenerated with an added f projector that was set by agreement with VASP.", "Sm's empty 4f level may really lie below the conduction band, and narrow the gap.", "The gap in r²SCAN is usually too narrow, unless a real 4f level lies inside it."], "structure": {"cell": {"a": 5.378, "b": 5.567, "c": 9.348, "beta": 124.58}, "sites": [["Sm", "4e", 0.2346, 0.0569, 0.7495], ["Co", "2a", 0, 0, 0], ["Sc", "2d", 0.5, 0, 0.5], ["O", "4e", 0.143, 0.2135, 0.4504], ["O", "4e", 0.2396, 0.6965, 0.4523], ["O", "4e", 0.3322, 0.0264, 0.2398]], "relaxed_in": "r²SCAN", "starting_structure": "a calculated one from the Alexandria database"}, "values": {"host_band_gap_eV": 4.3, "stable_charges": [0, -1], "further_charges_may_be_stable": true, "transition_levels": [{"charges": "0/-1", "above_valence_band_eV": 0.94, "below_conduction_band_eV": 3.36}]}, "ground_state": {"method": "r²SCAN", "program": "our DFT code", "energy_above_hull_meV_per_atom": 9, "magnetic_order_without_4f_moments": "none"}, "notes_on_the_results": {"notes": ["VASP then ran HSE06 on two of the defect's structures and on the perfect cell, with the atoms held. Those are the states that were stable in r²SCAN or might become so, and the hybrid hasn't tested any other charge. The valence-band top is the perfect cell's highest level, moved by r²SCAN's step from its k-point to the true top, and the gap of 4.3 eV is HSE06's by our DFT code. The 4f electrons of Sm are held in the core, so any band edge, level or trapping that they would bring is left out.", "As the Fermi level rises through the gap, the defect's charge goes from 0 to −1. (0/−1) lies 0.94 eV above the valence-band top and 3.36 eV below the conduction-band bottom. No positive state was found to be stable in the gap (but no starting structure put a second hole into the first one's distortion).", "Counting from the valence-band top, the study from r²SCAN's energies, in the same gap, has (0/−1) at 0.65 eV. That study's energy at a charge of 0 isn't plain r²SCAN's, whose self-interaction tends to spread a carrier. The trapped hole's energy is taken from its orbital, as calculated in the same structure without that carrier.", "At a charge of −1, it has 6 O at 2.04 to 2.07 Å, where Sc had 6 O at 2.07 Å. At a charge of 0, with one unpaired electron and 88% of the atoms' spin on one Co, it has 6 O at 2.03 to 2.13 Å, where Sc had 6 O at 2.07 Å.", "With self-interaction taken out, the study in r²SCAN traps a hole 0.65 eV from the valence-band top, at a charge of 0. Methods can differ by half an eV or more on such a carrier, even on one structure."]}, "run_times": {"this_property": ["Our DFT code, r²SCAN single point (20 atoms, 36 k-points): 12 s on 4 vCPUs (Intel Xeon).", "Our DFT code, HSE06 single point with band energies (20 atoms, 54 k-points, bands at 3 k-points): 1.9 min on 16 vCPUs (AMD EPYC).", "Our DFT code, r²SCAN single point with band energies (20 atoms, 90 k-points, bands at 4 k-points): 24 s on 4 vCPUs (Intel Xeon).", "Our DFT code, r²SCAN DFPT Γ-point phonons, permittivity and Born charges with their ground state (20 atoms, 72 k-points, 288-point k-mesh for the field's response in a reduced basis): 17 min on 16 vCPUs (Intel Xeon).", "pydefect, finite-size charge corrections, 13 runs: 2 to 3 s each on 4 vCPUs (AMD EPYC), summing to 33 s.", "Its runs, timed or not, include those on the perfect crystal, and the semilocal search for the defect's structures."]}}